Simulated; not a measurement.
{"formula": "NaF", "space_group": "Fm-3m", "property": "relaxed structure and ground state", "method": {"name": "HSEsol", "program": "dft", "in_general": "The crystal is relaxed with density functional theory in a plane-wave PAW code, using HSEsol, a hybrid of PBEsol with a quarter of exact exchange at short range, with spin. DFT starts from a learned potential's guess (PET-MAD or PET-OMat) where that lies near the starting structure, and from the starting structure too where the guess goes far. A few collinear magnetic orders are tried wherever a moment survives, and the relaxation keeps the starting symmetry unless such an order lowers it. All this is at 0 K, for perfectly ordered crystals, without zero-point energy, spin–orbit coupling, a Hubbard U or long-range dispersion forces. Here r²SCAN relaxes each crystal first and searches its magnetic orders. HSEsol then relaxes it again on a coarser k-mesh, and its energy is corrected to the usual mesh by the change that r²SCAN shows between the two. In HSE06, where we tested it, that leaves an error of about 2 meV per atom in an insulator, and up to 20 in a metal. Where both functionals give a crystal no moments and a gap of over 0.15 eV, and r²SCAN shows that the coarser mesh displaces its structure, that is corrected in the same way.", "caveats": ["HSEsol keeps HSE06's screening length, which HSE06's authors chose partly by its agreement with 13 solids' measured band gaps, and this crystal may have been among them."]}, "structure": {"cell": {"a": 4.583}, "sites": [["Na", "4a", 0, 0, 0], ["F", "4b", 0.5, 0.5, 0.5]], "relaxed_in": "HSEsol", "starting_structure": "a measured one from the Crystallography Open Database", "before_relaxation": {"space_group": "Fm-3m", "cell": {"a": 4.634}, "sites": [["Na", "4a", 0, 0, 0], ["F", "4b", 0.5, 0.5, 0.5]]}}, "values": {"volume_Å3_per_atom": 12.03, "density_g_per_cm3": 2.9, "formation_energy_eV_per_atom": -2.827, "band_gap_eV": 8.57, "least_direct_gap_eV": 8.57, "magnetic_order": "none"}, "measured": ["Measured at 303 K: a = 4.634 Å (Deshpande, Acta Crystallographica, 1961; COD 9007457). The relaxed volume is 3.3% smaller."], "notes_on_the_results": {"notes": ["Relaxed NaF: space group Fm-3m, 2 atoms in the primitive cell, 12.03 Å³ per atom, 2.90 g/cm³", "Neighbours: Na has 6 F at 2.29 Å [NaF₆ octahedron]. F has 6 Na at 2.29 Å. The shortest Na–Na distance is 3.24 Å.", "Formation energy: −2.827 eV per atom, from bcc Na (space group Im-3m) and F₂ molecules.", "Magnetism: no moments.", "r²SCAN had relaxed the crystal to 12.12 Å³ per atom.", "Band gap (HSEsol): 8.57 eV, direct, at Γ. On this structure r²SCAN's gap is 7.32 eV, and direct."]}, "run_times": {"this_calculation": ["r²SCAN single point, 4 runs (2 atoms): from 1 s (12×12×12 k-mesh) to 2 s (7×7×7 k-mesh, spin-polarised) on 4 vCPUs (Intel Xeon), summing to 5 s.", "r²SCAN relaxation (2 atoms, 7×7×7 k-mesh, 4 steps): 2 s on 4 vCPUs (Intel Xeon).", "HSEsol relaxation (2 atoms, 5×5×5 k-mesh, 4 steps): 5 s on 16 vCPUs (Intel Xeon).", "r²SCAN single point with band energies, 2 runs (2 atoms, 7×7×7 k-mesh): 1 s (bands at 96 k-points) and 2 s (bands at 2 k-points) on 4 vCPUs (Intel Xeon).", "HSEsol single point (2 atoms, 6×6×6 k-mesh): 2 s on 16 vCPUs (Intel Xeon).", "Together these used 2.5 vCPU-minutes."]}}